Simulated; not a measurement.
{"material": "amorphous Zr₅₅Hf₄₅ oxide", "family": "amorphous high-κ oxides", "design": {"base": "Hf", "second": "Zr", "second_percent": 55, "third": null, "third_percent": 0, "fourth": null, "fourth_percent": 0, "nitrogen": 0}, "nominal_atomic_percent": {"Hf": 15.0, "O": 66.67, "Zr": 18.33}, "method": "The learned potential PET-MAD-S 1.6 cooled 6 melts of about 100 atoms (starting temperature 4000 to 4500 K) at 91 to 300 K/ps, with its pressure corrected to DFT's, to 45% of their starting temperature, and then to 300 K in a few ps. r²SCAN+rVV10 then relaxed each glass's atoms and volume at 0 K. Springs kept the hot anions from pairing. So fast a quench leaves more disorder than a real glass has, and the composition may really crystallise or unmix. VASP then calculated the cells in r²SCAN+rVV10 at one k-point, without spin. A cell counts as relaxed if no force is over 0.15 eV/Å. A learned potential proposes how the ions follow a strain or a field, and directions in which it slides are pinned. That can leave one cell's modulus a fifth too high. The moduli are Voigt's averages, an upper bound. Neighbours are counted within 1.32 times the cation's usual distance to its three nearest anions, and their means are over the cations. The mean bond length averages each kind of bond's median. The formation energy is from the elements' crystals and molecules, whose runs had their own cutoff and k-meshes, with no correction. The electrons' responses are plain r²SCAN's. The spectrum is of independent electrons on a finer mesh, with the empty bands raised by HSE06's shift. Tauc's line is fitted where α is 30,000 to 200,000 per cm, and no gap is given where it ends well below the cells' lowest transitions. The index is at 633 nm, from ε∞ in a finite field, with that spectrum's dispersion.", "check_against_measurements": {"summary": "Against measurements on dense films and bulk glasses of oxides and oxynitrides, this method's mean error, and its root-mean-square error in a change, were: density 1% low and 5% (45 cases); Young's modulus 18% low and 21% (29 cases); index 1% high and 3% (34 cases); dielectric constant κ 3% low and 37% (76 cases); Tauc gap 13% low and 23% (31 cases, and 1 with no value). Over amorphous materials of all sorts, they were 1% high and 2% for 50 bond lengths, and 1% high and 13% for 53 coordination numbers. No formation energy or thermal conductivity was compared.", "properties": {"density": {"bar": "met", "least_change_taken_as_resolved": "12%"}, "Young's modulus": {"bar": "missed, with an error in a change of 21% (23% among films), against a bar of 11% and 64% for predicting no change", "least_change_taken_as_resolved": "26%"}, "refractive index": {"bar": "missed, with an error in a change of 4.1% among films, against a bar of 3.5% and 19% for predicting no change", "least_change_taken_as_resolved": "7%"}, "dielectric constant κ": {"bar": "missed, with an error in a change of 37% (45% among films), against a bar of 15% and 90% for predicting no change", "least_change_taken_as_resolved": "57%"}, "Tauc gap": {"bar": "missed, with an error in a change of 23%, against a bar of 9% and 39% for predicting no change", "least_change_taken_as_resolved": "26%"}, "mean bond length": {"bar": "missed, with an error in a change of 2.7% among films, against a bar of 2% and 22% for predicting no change", "least_change_taken_as_resolved": "4%"}, "mean coordination number": {"bar": "missed, with an error in a change of 13% (15% among films), against a bar of 10% and 69% for predicting no change", "least_change_taken_as_resolved": "17%"}}}, "known_limit": "In the comparison with measurements, five of nine films with much La or Zr had a calculated κ of 1.6 to 1.8 times the measured one, though two of LaLuO₃ had a third too little. So a rise in κ that comes from adding either may not be real.", "density_g_per_cm3": {"mean": 7.137, "standard_error": 0.099, "cells": 6}, "youngs_modulus_gpa": {"mean": 133.742, "standard_error": 6.475, "cells": 5}, "refractive_index": {"mean": 2.131, "standard_error": 0.02, "cells": 4}, "static_dielectric_constant": {"mean": 20.584, "standard_error": 1.14, "cells": 4}, "tauc_gap_ev": {"mean": 5.144, "standard_error": 0.068, "cells": 4}, "mean_coordination": {"mean": 6.42, "standard_error": 0.082, "cells": 6}, "mean_bond_length_angstrom": {"mean": 2.119, "standard_error": 0.004, "cells": 6}, "formation_energy_ev_per_atom": {"mean": -3.668, "standard_error": 0.007, "cells": 6}, "reuss_lower_bound_on_youngs_modulus_gpa": 104.39, "neighbours": {"Hf": {"O": {"number": 6.289, "median_distance_angstrom": 2.1}}, "O": {"Hf": {"number": 1.415, "median_distance_angstrom": 2.1}, "Zr": {"number": 1.795, "median_distance_angstrom": 2.134}}, "Zr": {"O": {"number": 6.527, "median_distance_angstrom": 2.134}}}, "spectrum": {"note": "Near and below the gap it includes the defect states that so fast a quench leaves.", "photon_energy_ev": [4.1, 4.6, 5.1, 5.6, 6.1, 6.6, 7.1, 7.6, 8.1], "epsilon_2": [0.0, 0.0, 0.017, 0.346, 1.27, 2.731, 4.35, 5.335, 5.673]}, "notes_on_the_results": {"remarks": ["3 of the 6 melts showed Bragg peaks at first, and ended amorphous only when cooled again, faster.", "Cell 3 gave no elastic constants. They came out unstable, which this method's noise can cause.", "HSE06's highest filled and lowest empty levels at Γ, which may be a defect's, lie 5.28, 4.97, 5.12, 4.77 eV apart in the cells. It puts the six levels on each side of the gap 1.12 eV further apart, on average, than r²SCAN does.", "Tauc's line is fitted to the cells' mean r²SCAN spectrum of independent electrons, raised by that much, where α is 30,000 to 200,000 cm⁻¹. α first reaches 10,000 cm⁻¹ at 5.35 eV and 100,000 cm⁻¹ at 6.00 eV.", "The cells' own indices are 2.077, 2.140, 2.176, 2.130, and those cells' mean density is 7.143 g/cm³."]}, "run_times": ["melt and quench on the learned potential PET-MAD-S 1.6 (with VASP's single points, to correct its pressure), 4 runs (99 atoms): 7,047 to 10,570 s each on 4 vCPUs (AMD EPYC).", "r²SCAN+rVV10 relaxation in VASP, 6 runs (99 to 102 atoms): 249 to 1,304 s each on 16 vCPUs (AMD EPYC, Intel Xeon).", "r²SCAN response to a field in VASP, 4 runs (99 to 102 atoms): 1,124 to 2,703 s each on 16 vCPUs (AMD EPYC, Intel Xeon).", "r²SCAN+rVV10 force constants in VASP, 4 runs (99 to 102 atoms): 477 to 981 s each on 16 vCPUs (AMD EPYC, Intel Xeon).", "r²SCAN+rVV10 elastic constants in VASP, 5 runs (99 to 102 atoms): 745 to 1,423 s each on 16 vCPUs (AMD EPYC, Intel Xeon).", "HSE06 levels in VASP, 4 runs (99 to 102 atoms): 217 to 410 s each on 16 vCPUs (AMD EPYC).", "r²SCAN optical spectrum in VASP, 4 runs (99 to 102 atoms): 616 to 945 s each on 16 vCPUs (AMD EPYC).", "melt and quench on the learned potential PET-MAD-S 1.6, 2 runs (102 atoms): 5,128 to 8,525 s each on 4 vCPUs (AMD EPYC, Intel Xeon).", "r²SCAN+rVV10 elastic constants in VASP, with no result: 856 s on 16 vCPUs (AMD EPYC)."]}